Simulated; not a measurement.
{"material": "amorphous Zr₀.₆Al₀.₄O₁.₃₁N₀.₃₃ on GaN", "family": "amorphous insulators on GaN and silicon carbide", "design": {"channel": "GaN", "host": "Zr", "guest": "Al", "share": 0.4, "nitrogen": 0.2}, "what": "band alignment of amorphous Zr₀.₆Al₀.₄O₁.₃₁N₀.₃₃ on GaN(0001)", "method": "The line-up is the mean of 10 stacks in r²SCAN, and the insulator's edges are the median of 6 vibrating cells in dielectric-dependent PBE0. All were quenched with the learned potential PET-MAD. The channel's edges are HSE06's, with spin–orbit coupling. The code is our DFT code, but for the channel's lattice and spin–orbit shift and the permittivity, which are VASP's. The interfaces are abrupt, with no interlayer. A stack has a gap if r²SCAN gives it over 0.3 eV at its one k-point. The others are averaged in, and the barriers are unsound if they are the majority. The optical permittivity is from r²SCAN in VASP.", "check_against_measurements": {"summary": "Barriers for holes were compared with 18 photoemission values from three groups, mostly of simple oxides on GaN. A change of insulator within one group's values was 0.63 eV off, against 1.03 eV for predicting no change, but among the metal oxides alone it was hardly better than predicting no change. Barriers for electrons failed the same check (1.6 eV off, no better than no change), and oxynitrides, the interface's own dipole and the other properties are unchecked.", "properties": {"barrier for holes": {"bar": "missed, with an error in a change of 0.63 eV, where 0.5 was allowed and predicting no change gives 1.03", "least_change_taken_as_resolved": "0.65 eV"}}, "failed": {"barrier for electrons": "an error in a change of 1.63 eV, against a bar of 0.50 and 1.60 for predicting no change"}}, "known_limit": "Against 12 measured cases on GaN and SiC, ten of this method's conduction edges were within about 0.8 eV, as often high as low. MgO's was about 3 eV too low, and that of an oxide of Al and Ti 1.5 eV too high. So a change in the barrier for electrons between insulators was no better than predicting none.", "caveats": ["By our own rule, a cell is partly crystallised if its cations' strongest Bragg peak is over half a perfect crystal's. Glassy ones have 0.15 to 0.4 of it, and some lie between.", "The hybrid's gaps of these glasses can miss those of real films by about 2 eV either way. Silica's is 9.9 eV against a measured 8.9 (Afanas'ev and Stesmans, 2000), and MgO's barriers on GaN are 2.3 eV for holes and 0.1 for electrons, against a measured 1.2 and 2.8 (Supardan and colleagues, 2019)."], "against_photoemission": "This very pair wasn't compared. In the check's ZrO₂ on GaN, the insulator's conduction edge over the channel's valence edge is 0.32 eV below one group's measured value, and the barrier for holes is 0.75 eV above one group's measured value. Nitrogen moves the valence edge, and this design may miss by another amount.", "percent_of_stacks_with_a_gap": 100.0, "channel_gap_ev": 3.154, "values": {"electron_barrier_ev": 1.418, "hole_barrier_ev": 0.302, "insulator_gap_ev": 4.874, "density_g_cm3": 4.413, "optical_permittivity": 4.177}, "standard_errors_of_sampling": {"electron_barrier_ev": 0.148, "hole_barrier_ev": 0.106, "insulator_gap_ev": 0.173, "density_g_cm3": 0.058, "optical_permittivity": 0.065}, "partly_crystallised_but_counted_with_the_rest": {"stacks": "0 of 10", "cells_of_the_glass": "0 of 6"}, "definitions": "The barrier for holes is the channel's valence edge less the insulator's, and that for electrons is the insulator's conduction edge less the channel's. By our own rule, the glass's valence edge passes over one filled level for every 20 anions, which in oxides usually puts it 0.2 to 0.7 eV under the highest, and with nitrogen can put it further. Its conduction edge passes over up to as many empty levels that are spread over fewer than ten atoms.", "run_times": ["r²SCAN and HSE06 on the channel's crystal in our DFT code (4 atoms): 11 s on 16 vCPUs (Intel Xeon).", "melt, quench and vibrations of the glass with PET-MAD, 6 runs (111 atoms): 1,572 to 2,628 s each on 4 vCPUs (AMD EPYC).", "r²SCAN relaxation of the glass in our DFT code, 6 runs (111 atoms): 192 to 548 s each on 16 vCPUs (Intel Xeon).", "levels of the glass in our DFT code, once with HSE06 and twice with dielectric-dependent PBE0, 6 runs (111 atoms): 330 to 561 s each on 16 vCPUs (Intel Xeon).", "melt and quench of the insulator on the channel with PET-MAD, 10 runs (295 atoms): 1,022 to 1,912 s each on 16 vCPUs (AMD EPYC).", "r²SCAN relaxation of the stack in our DFT code, 10 runs (385 atoms): 374 to 1,370 s each on 16 vCPUs (AMD EPYC, Intel Xeon)."]}